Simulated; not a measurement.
{"material": "amorphous SiO₂/largely crystalline HfO₂ with an oxide layer of Ac", "family": "dipole layers between amorphous silica and largely crystalline hafnia", "design": {"dopant": "Ac", "codopant": null, "share": 50}, "added_cations_1e14_per_cm2": {"Ac": 7.26}, "method": "Learned potentials made this structure. NEP89 quenched the two films, and PET-MAD relaxed them, and then, with every mass set to 25 u, melted the middle of the stack at 5000 K, held it at 3200 K for 4.5 ps, cooled it to 1400 K in 9 ps and then to 100 K, and relaxed it. r²SCAN at 500 eV (PAW, Γ point, dipole correction) then relaxed it for up to 12 steps, towards 0.12 eV/Å. Atoms tagged 0 stayed where the potentials put them, and those tagged 2 moved as one body. The undoped stacks' and crystalline oxides' values were calculated beforehand in the DFT code, with the same PAW files. A threshold shift is the vacuum step of a blank, which is the same stack with a layer of HfO₂, less this stack's.", "check_against_measurements": "This method missed its check: for six elements, differences between mean shifts were 0.32 V off, where 0.25 was allowed and predicting no change gives 0.44. That supports a large change's direction, and not its size. The other quantities are unchecked. No measured shift was compared for Ac.", "limits": "There is no silicon channel, gate metal or fixed charge, and the layer was put at the interface by hand. The potentials have no explicit long-range electrostatics. PET-MAD's energies favour large dipoles more than r²SCAN's do, so it probably exaggerates differences between layers. The slab's free faces can set its gap. The melt's height is fixed by an assumed volume for each oxide, which the added thickness mostly repeats.", "note": "This is one small glass. Its step scatters from glass to glass by 0.6 to 1.2 V, depending on the layer, so only the mean of many is a prediction. A state's shares are as the DFT code divides it among the atoms, and another division would give other shares.", "zero_of_the_shifts": "The blank only adds HfO₂ to HfO₂, which should shift nothing, yet its vacuum step lies 0.26 ± 0.05 V from that of the stack with no layer, for an unknown cause. So the zero of these shifts is unsure by about that much, and those from the blank were mostly more negative than the measured ones.", "threshold_shift_of_all_cells_V": {"mean": -0.705, "standard_error": 0.076, "cells": 128, "mean_from_the_stack_with_no_layer": -0.44}, "r2SCAN": {"vacuum_step_hafnia_less_silica_eV": -1.347, "slab_gap_eV": 4.208, "highest_filled_state_shares": {"Si": 0.0, "O": 0.93, "Hf": 0.03, "Ac": 0.03}, "lowest_empty_state_shares": {"Si": 0.06, "O": 0.65, "Hf": 0.08, "Ac": 0.21}, "threshold_shift_V": -0.586, "largest_force_left_eV_per_angstrom": 0.084, "dopants": {"Ac": {"effective_coordination_number": 5.82, "oxygen_bond_angstrom": 2.52, "share_of_its_oxygens_on_Si": 0.42, "share_of_its_oxygens_on_Hf": 0.73}}, "Si_O_Si_bridges": 41, "oxygens_on_one_Si": 14, "O_O_bonds": 0}, "structure_from_the_learned_potentials": {"cell_angstrom": [10.5, 10.5, 30.0], "elements": "Si O O O O Si Si O O O Si O Si O O Si Si O Si Si O O O O O O O Si O O Si O O O O O O O Si O Si Si O O Si O Si O O O O Si O O O O Si O O O Si O O Si O O Si O O Si Si Si O Hf Hf O O O O O O O O Hf O Hf O O O O O Hf O Hf O Hf O O O O O Hf Hf O O Hf Hf O O O O O Hf Hf O O O O Hf Hf O O O O Hf Hf O O O O Hf Hf O O Hf Hf O Hf Hf O O O Hf O O Ac Ac Ac O O O O O Ac O O Ac Ac Ac O O O O Ac", "tags": "00000101101101110010101010110010110000110110010101101101111000011010010022122212111111222121212112212111221211122211112212211211122222211221221111111111111111111111", "positions_angstrom": [[2.89, 8.423, 5.828], [7.888, 6.806, 6.177], [8.286, 2.009, 7.155], [9.665, 8.575, 5.68], [4.387, 8.602, 5.253], [9.446, 8.025, 14.087], [6.776, 9.222, 8.71], [4.484, 3.873, 9.89], [6.29, 3.656, 17.963], [8.072, 8.752, 7.846], [0.194, 8.358, 11.306], [2.314, 4.014, 11.165], [1.938, 3.24, 6.895], [7.324, 0.128, 9.294], [6.399, 7.794, 12.54], [9.454, 5.755, 9.928], [1.843, 8.073, 8.369], [3.144, 2.26, 6.416], [1.719, 5.2, 17.704], [1.388, 6.0, 6.37], [6.242, 2.103, 10.578], [4.971, 0.527, 5.663], [1.618, 7.989, 12.082], [1.742, 9.541, 5.471], [8.875, 3.232, 17.481], [8.966, 5.626, 8.365], [0.05, 4.54, 10.018], [4.698, 8.085, 15.797], [0.643, 9.047, 7.828], [0.4, 2.81, 6.591], [10.25, 0.934, 10.235], [2.182, 4.626, 6.132], [4.172, 8.839, 11.657], [4.865, 6.79, 14.875], [7.006, 9.18, 5.418], [5.868, 2.868, 6.107], [1.496, 6.551, 7.902], [10.315, 5.756, 6.073], [3.004, 7.784, 11.209], [6.211, 8.384, 9.964], [8.16, 8.385, 6.252], [7.216, 0.828, 10.724], [9.236, 9.514, 14.823], [10.125, 0.452, 6.2], [8.85, 5.644, 6.741], [8.806, 1.208, 11.084], [0.329, 9.528, 6.29], [2.363, 8.328, 9.83], [4.987, 1.571, 8.167], [0.167, 9.919, 10.696], [4.929, 7.482, 17.303], [9.874, 1.693, 7.172], [0.784, 2.091, 10.765], [6.484, 10.316, 11.773], [2.157, 7.042, 5.393], [8.327, 5.561, 11.031], [5.825, 8.809, 11.509], [4.689, 4.402, 12.51], [10.248, 7.232, 10.221], [5.635, 9.435, 7.583], [4.702, 1.822, 6.574], [6.578, 3.609, 8.469], [3.113, 8.473, 7.445], [3.815, 4.633, 11.199], [9.613, 8.397, 12.523], [1.97, 3.516, 8.48], [1.291, 3.534, 10.009], [10.328, 1.296, 8.657], [8.047, 4.34, 6.277], [5.486, 2.759, 9.276], [7.188, 3.207, 6.999], [5.518, 9.542, 5.97], [3.428, 2.073, 22.919], [10.427, 0.603, 24.312], [1.668, 7.365, 19.531], [6.923, 2.072, 22.924], [5.173, 4.56, 24.689], [5.178, 7.001, 24.74], [7.045, 6.642, 18.872], [5.179, 9.81, 24.685], [8.315, 6.928, 14.402], [1.732, 0.603, 20.221], [8.805, 8.623, 21.017], [3.305, 9.961, 20.674], [4.852, 6.063, 20.307], [0.128, 4.663, 20.626], [10.424, 4.601, 22.732], [10.422, 7.324, 22.927], [10.433, 9.852, 22.728], [8.683, 0.619, 20.714], [1.68, 9.807, 24.683], [7.627, 9.943, 16.205], [3.425, 4.601, 22.734], [3.43, 4.524, 20.546], [10.426, 2.075, 22.926], [5.179, 1.938, 18.361], [9.604, 6.173, 19.763], [3.426, 7.322, 22.93], [8.674, 4.56, 24.688], [3.642, 0.854, 17.395], [6.93, 7.32, 22.921], [5.312, 7.708, 19.287], [8.613, 7.865, 19.169], [5.183, 8.823, 21.093], [1.68, 1.748, 24.736], [3.428, 0.602, 24.311], [7.389, 2.784, 16.13], [8.672, 7.005, 24.747], [5.315, 2.362, 16.051], [0.949, 6.638, 17.503], [6.745, 1.864, 19.835], [3.432, 9.847, 22.729], [6.926, 5.854, 24.316], [8.674, 3.19, 23.214], [4.77, 0.576, 19.944], [7.861, 1.127, 15.001], [2.954, 5.735, 18.624], [3.29, 8.519, 19.198], [6.925, 0.605, 24.315], [8.675, 8.44, 23.212], [6.868, 9.187, 19.165], [1.673, 4.557, 24.688], [8.68, 9.813, 24.68], [8.718, 8.55, 17.195], [8.605, 1.94, 19.042], [1.675, 8.438, 23.212], [1.747, 5.95, 20.874], [1.591, 8.684, 21.132], [5.02, 3.474, 21.152], [5.174, 1.753, 24.742], [5.175, 3.192, 23.214], [5.179, 8.438, 23.213], [1.67, 6.999, 24.742], [6.926, 9.85, 22.731], [10.421, 5.853, 24.318], [6.701, 10.45, 20.703], [7.289, 0.975, 17.506], [1.676, 3.19, 23.212], [3.423, 5.852, 24.319], [1.715, 3.384, 21.041], [8.674, 1.753, 24.741], [6.927, 4.598, 22.733], [10.437, 10.098, 20.552], [6.98, 4.626, 15.428], [3.605, 6.289, 11.034], [9.974, 1.46, 13.926], [1.652, 1.989, 18.12], [4.736, 4.961, 16.451], [9.305, 3.427, 14.798], [0.228, 7.402, 14.874], [1.3, 0.805, 15.415], [3.705, 3.2, 18.862], [10.132, 0.722, 18.615], [6.885, 4.634, 20.222], [5.81, 9.346, 15.619], [2.164, 4.34, 16.44], [9.337, 5.436, 16.026], [0.843, 9.014, 16.473], [3.834, 0.698, 15.116], [9.054, 3.351, 20.577], [3.274, 8.886, 15.652], [0.761, 4.263, 18.637], [0.157, 8.686, 19.029], [6.795, 5.598, 12.853]]}, "structure_after_r2SCAN": {"cell_angstrom": [10.5, 10.5, 30.0], "elements": "Si O O O O Si Si O O O Si O Si O O Si Si O Si Si O O O O O O O Si O O Si O O O O O O O Si O Si Si O O Si O Si O O O O Si O O O O Si O O O Si O O Si O O Si O O Si Si Si O Hf Hf O O O O O O O O Hf O Hf O O O O O Hf O Hf O Hf O O O O O Hf Hf O O Hf Hf O O O O O Hf Hf O O O O Hf Hf O O O O Hf Hf O O O O Hf Hf O O Hf Hf O Hf Hf O O O Hf O O Ac Ac Ac O O O O O Ac O O Ac Ac Ac O O O O Ac", "tags": "00000101101101110010101010110010110000110110010101101101111000011010010022122212111111222121212112212111221211122211112212211211122222211221221111111111111111111111", "positions_angstrom": [[2.89, 8.423, 5.828], [7.888, 6.806, 6.177], [8.286, 2.009, 7.155], [9.665, 8.575, 5.68], [4.387, 8.602, 5.253], [9.671, 7.75, 13.983], [6.776, 9.222, 8.71], [4.451, 3.859, 9.818], [6.513, 3.253, 17.739], [8.072, 8.752, 7.846], [0.255, 8.315, 11.244], [2.326, 4.023, 11.147], [1.938, 3.24, 6.895], [7.314, 0.135, 9.274], [6.503, 7.824, 12.55], [9.507, 5.759, 9.903], [1.843, 8.073, 8.369], [3.144, 2.26, 6.416], [2.01, 4.759, 17.457], [1.388, 6.0, 6.37], [6.248, 2.109, 10.565], [4.971, 0.527, 5.663], [1.68, 7.992, 12.038], [1.742, 9.541, 5.471], [9.082, 2.948, 17.447], [8.966, 5.626, 8.365], [0.055, 4.504, 9.992], [5.035, 7.678, 15.6], [0.643, 9.047, 7.828], [0.4, 2.81, 6.591], [10.262, 0.92, 10.222], [2.182, 4.626, 6.132], [4.226, 8.813, 11.658], [5.214, 6.4, 14.659], [7.006, 9.18, 5.418], [5.868, 2.868, 6.107], [1.496, 6.551, 7.902], [10.315, 5.756, 6.073], [3.065, 7.77, 11.179], [6.222, 8.371, 9.948], [8.16, 8.385, 6.252], [7.221, 0.83, 10.707], [9.671, 9.232, 14.755], [10.125, 0.452, 6.2], [8.85, 5.644, 6.741], [8.817, 1.187, 11.044], [0.329, 9.528, 6.29], [2.424, 8.343, 9.805], [4.987, 1.571, 8.167], [0.195, 9.914, 10.71], [5.211, 7.026, 17.084], [9.874, 1.693, 7.172], [0.818, 2.059, 10.746], [6.473, 10.326, 11.745], [2.157, 7.042, 5.393], [8.402, 5.617, 11.014], [5.885, 8.784, 11.506], [4.732, 4.324, 12.421], [10.369, 7.215, 10.11], [5.635, 9.435, 7.583], [4.702, 1.822, 6.574], [6.578, 3.609, 8.469], [3.113, 8.473, 7.445], [3.838, 4.618, 11.159], [9.672, 8.237, 12.433], [1.97, 3.516, 8.48], [1.305, 3.519, 10.009], [10.328, 1.296, 8.657], [8.047, 4.34, 6.277], [5.484, 2.756, 9.267], [7.188, 3.207, 6.999], [5.518, 9.542, 5.97], [3.766, 1.652, 22.659], [10.765, 0.182, 24.052], [2.026, 6.924, 19.293], [7.261, 1.652, 22.663], [5.51, 4.139, 24.429], [5.516, 6.58, 24.48], [7.378, 6.221, 18.585], [5.517, 9.389, 24.425], [8.446, 6.797, 14.38], [2.083, 0.166, 19.945], [9.11, 8.19, 20.781], [3.65, 9.54, 20.403], [5.169, 5.62, 20.025], [0.451, 4.21, 20.369], [10.762, 4.18, 22.472], [10.76, 6.903, 22.666], [10.77, 9.431, 22.468], [9.041, 0.172, 20.488], [2.018, 9.386, 24.423], [7.966, 9.538, 16.033], [3.762, 4.18, 22.473], [3.766, 4.066, 20.27], [10.763, 1.654, 22.666], [5.485, 1.508, 18.135], [9.875, 5.701, 19.54], [3.763, 6.901, 22.669], [9.011, 4.139, 24.427], [4.027, 0.377, 17.195], [7.268, 6.899, 22.66], [5.655, 7.267, 19.036], [8.949, 7.429, 18.93], [5.527, 8.378, 20.845], [2.017, 1.328, 24.475], [3.766, 0.182, 24.05], [7.733, 2.402, 15.94], [9.009, 6.584, 24.486], [5.652, 1.931, 15.826], [1.227, 6.189, 17.276], [7.101, 1.434, 19.596], [3.769, 9.426, 22.468], [7.264, 5.433, 24.056], [9.012, 2.769, 22.954], [5.133, 0.148, 19.742], [8.1, 0.704, 14.792], [3.257, 5.301, 18.357], [3.63, 8.091, 18.945], [7.262, 0.184, 24.054], [9.013, 8.019, 22.951], [7.207, 8.764, 18.902], [2.011, 4.136, 24.428], [9.017, 9.392, 24.419], [9.065, 8.101, 16.985], [8.963, 1.495, 18.835], [2.013, 8.017, 22.951], [2.062, 5.513, 20.628], [1.943, 8.251, 20.886], [5.35, 3.036, 20.892], [5.511, 1.332, 24.482], [5.512, 2.772, 22.954], [5.516, 8.017, 22.952], [2.007, 6.578, 24.481], [7.264, 9.429, 22.471], [10.758, 5.432, 24.057], [7.058, 10.012, 20.446], [7.693, 0.573, 17.308], [2.014, 2.77, 22.952], [3.76, 5.431, 24.059], [2.05, 2.957, 20.816], [9.011, 1.332, 24.481], [7.264, 4.177, 22.472], [10.806, 9.677, 20.278], [7.272, 4.243, 15.224], [3.643, 6.274, 10.984], [10.275, 1.072, 13.792], [1.983, 1.556, 17.712], [5.004, 4.51, 16.26], [9.574, 2.961, 14.828], [0.458, 6.996, 14.608], [1.697, 0.44, 15.267], [3.982, 2.751, 18.606], [10.482, 0.278, 18.366], [7.269, 4.201, 19.929], [6.139, 8.937, 15.488], [2.453, 3.901, 16.192], [9.556, 5.151, 15.909], [1.228, 8.592, 16.253], [4.249, 0.253, 14.857], [9.384, 2.896, 20.46], [3.61, 8.448, 15.408], [1.075, 3.813, 18.402], [0.496, 8.223, 18.809], [6.845, 5.541, 12.875]]}, "run_times": ["melt and quench of 2 cells with the learned potential PET-MAD, 64 runs (164 atoms): 2,915 to 5,634 s each on 4 vCPUs (AMD EPYC, Intel Xeon).", "r²SCAN relaxation, 128 runs (164 atoms): 361 to 2,056 s each on 16 vCPUs (AMD EPYC, Intel Xeon).", "HSE06 single point, 4 runs (164 atoms): 862 to 1,192 s each on 16 vCPUs (AMD EPYC)."]}